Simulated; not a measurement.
{"formula": "AuSbSe", "space_group": "Pca2_1", "property": "spin–orbit splittings at the band edges", "method": {"name": "r²SCAN with spin–orbit coupling", "program": "dft", "known_error": "In our tests on 11 semiconductors with no atom heavier than tellurium, r²SCAN's split-off energies were typically 5% under the measured ones (in Carrier and Wei, arXiv:cond-mat/0403409), while its gaps are usually too narrow, and its spin splittings have had only one test against measurement (Sakano et al., arXiv:1205.3005)."}, "notes": ["The bands, and so the gap, were made self-consistent with spin–orbit coupling, with no atom moved.", "Coordinates of k are in the reciprocal axes of the conventional cell.", "The remaining notes are on the crystal's structure and ground state.", "Without spin–orbit coupling, a narrow gap in r²SCAN+rVV10 of a compound of Sb, Te, Hg or Tl can be too wide as well as too narrow."], "caution": "The crystal's structure or ground state is in some doubt; see the notes after the results.", "values": {"r²SCAN_gap_without_the_coupling_eV": 0.42, "r²SCAN_gap_with_the_coupling_eV": 0.39, "valence_top_at": "near k = (0, 0.21, 0.29)", "conduction_bottom_at": "near k = (0, 0.48, 0.29)", "valence_spin_splitting_meV": 88, "conduction_spin_splitting_meV": 15}, "structure": {"cell": {"a": 8.351, "b": 6.231, "c": 6.003}, "sites": [["Au", "4a", 0.0037, 0.2469, 0], ["Sb", "4a", 0.1064, 0.3674, 0.4002], ["Se", "4a", 0.1006, 0.8681, 0.1133]], "relaxed_in": "r²SCAN+rVV10", "starting_structure": "a calculated one from the Alexandria database"}, "ground_state": {"method": "r²SCAN+rVV10", "program": "dft", "energy_above_hull_meV_per_atom": 31, "magnetic_order": "none"}, "notes_on_the_results": {"notes": ["Without the coupling, neither edge is a threefold level that lies clear of the other bands, so no split-off energy is given.", "Spins at the valence edge: the band's two branches lie 88 meV apart, with their spins along [1 0 0]. The edge is a valley away from the k-points at which time reversal makes them meet, so it has no linear coefficient.", "Spins at the conduction edge: the band's two branches lie 15 meV apart, with their spins along [1 0 0]. The edge is a valley away from the k-points at which time reversal makes them meet, so it has no linear coefficient.", "The remaining notes are on the crystal's structure and ground state.", "Another structure of this formula, one built by analogy with a form of AuSbTe, in space group C2/c, lies 30 meV per atom below the crystal."]}, "run_times": {"this_property": ["r²SCAN single point, 2 runs (12 atoms): 24 s (36 k-points) and 48 s (108 k-points) on 4 vCPUs (Intel Xeon).", "r²SCAN single point with band energies (12 atoms, 72 k-points, bands at 104 k-points): 60 s on 16 vCPUs (Intel Xeon).", "r²SCAN single point with band energies, 2 runs (12 atoms, 72 k-points): 68 s (bands at 33 k-points) and 80 s (bands at 35 k-points) on 4 vCPUs (Intel Xeon).", "r²SCAN+SOC single point with band energies (12 atoms, 72 k-points, with a search for the band edges over many further k-points): 2.4 min on 16 vCPUs (Intel Xeon).", "Together these used 69 vCPU-minutes."]}}